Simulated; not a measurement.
{"formula": "UIrS4", "space_group": "P2/m", "property": "altermagnetism and spin splitting", "method": {"name": "r²SCAN+rVV10", "program": "dft", "known_error": "Its classing of a given order agreed with a second analysis for all 137 antiferromagnets in our tests, so it is as sure as the calculated order and structure."}, "notes": ["These values belong to the calculated collinear order, which may well not be the real one, and another order would have others.", "The values leave out spin–orbit coupling.", "The remaining notes are on the crystal's structure and ground state.", "A partly filled 5f shell has several states in r²SCAN, and a calculation can end in one that is up to 0.1 eV per atom above the lowest, with another gap and another ranking of the magnetic orders.", "The moments on uranium are the spins alone, without the orbital moment, which opposes the spin and is usually as large or larger. The real moments on uranium, and their order, may be quite different, or they may vanish.", "r²SCAN puts the filled 5f levels of uranium too high and the empty ones too low, so the real gap may be much wider than r²SCAN's.", "With spin–orbit coupling a gap in r²SCAN+rVV10 is usually too narrow, so it needn't be nearer the real one than the gap without.", "r²SCAN+rVV10 can choose the wrong magnetic order, or give one to a crystal that really has none."], "caution": "The crystal's structure or ground state is in some doubt; see the notes after the results.", "values": {"is_altermagnet": false, "largest_spin_moment_within_a_sphere_μB": 1.19}, "structure": {"cell": {"a": 5.791, "b": 3.757, "c": 5.919, "beta": 87.2}, "sites": [["U", "1a", 0, 0, 0], ["Ir", "1e", 0.5, 0.5, 0], ["S", "2m", 0.3636, 0, 0.233], ["S", "2n", 0.1907, 0.5, 0.7407]], "relaxed_in": "r²SCAN+rVV10", "starting_structure": "a calculated one from the Alexandria database"}, "ground_state": {"method": "r²SCAN+rVV10", "program": "dft", "energy_above_hull_meV_per_atom": 72, "magnetic_order": "antiferromagnetic"}, "notes_on_the_results": {"notes": ["In the calculated order, spins are parallel out to 3.76 Å, and opposed in all of the U–U pairs at 5.79 Å and in none at 5.92 Å. The real crystal's pattern can be another.", "It isn't an altermagnet, since a translation takes one spin's atoms to the other's, which makes the two spins' bands the same at every k-point. None of the orders that were searched is one.", "The remaining notes are on the crystal's structure and ground state.", "The crystal's relaxation moved far from the starting structure."]}}